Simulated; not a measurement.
{"formula": "MoB2", "space_group": "R-3m", "property": "vacancy", "of": {"defect": "B vacancy", "site": ["B", "6c", 0, 0, 0.3322], "charge": 0}, "method": {"name": "r²SCAN supercell, relaxed in a fixed cell", "program": "dft", "known_error": "In 25 pure metals the vacancy's energy was 0.3 eV from the measured one on average and up to 1.1 eV off; no alloy or metallic compound was checked, and of magnetic compounds only two oxides, whose O vacancies were 0.3 and 0.9 eV too high."}, "notes": ["It is in a supercell of 96 atoms that repeats every 9.8 Å.", "In the compound the chemical potential of B is at most its element's, and wherever it is lower, the vacancy costs less by as much.", "An element's sites are numbered in the order in which the structure lists them."], "structure": {"cell": {"a": 3.014, "c": 20.861}, "sites": [["Mo", "6c", 0, 0, 0.0755], ["B", "6c", 0, 0, 0.1816], ["B", "6c", 0, 0, 0.3322]], "relaxed_in": "r²SCAN", "starting_structure": "a calculated one from the Materials Project"}, "values": {"formation_energy_with_its_atom_put_in_its_element_eV": 0.65, "the_same_with_no_atom_moved_eV": 0.81, "element_as": "α-rhombohedral B (space group R-3m)", "change_of_net_moment_muB": 0.0}, "ground_state": {"method": "r²SCAN", "program": "dft", "energy_above_hull_meV_per_atom": 0, "magnetic_order": "none"}, "notes_on_the_results": {"notes": ["Of the sites that DFT relaxed, the cheapest is B2.", "Relaxing moves the nearest atoms: 3 B by 0.07 Å inwards on average.", "A learned potential (PET-OMat) gave DFT its first guess, and found no other low minimum by pushing the atoms around this vacancy. A further site was relaxed only with that potential, which puts B1 higher, though it can misrank them."]}, "run_times": {"this_property": ["The learned potential PET-OMat, relaxations of a supercell with a vacancy (95 atoms, 2 defect positions): 24 s on 16 vCPUs (Intel Xeon).", "r²SCAN relaxation in a fixed cell, 2 runs (3×3×3 k-mesh): 3.0 min (95 atoms, 3 steps) and 3.4 min (96 atoms, 4 steps) on 16 vCPUs (AMD EPYC).", "r²SCAN single point, 5 runs: from 19 s (6 atoms, 2,800 k-points) to 5.5 min (95 atoms, 175 k-points) on 16 vCPUs, summing to 11 min.", "r²SCAN single point (6 atoms, 432 k-points): 3 s on 4 vCPUs (Intel Xeon).", "Together these used 4.8 vCPU-hours.", "Its runs, timed or not, include those on the perfect crystal, but not any shared ones behind its element's energy."]}}